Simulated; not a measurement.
{"formula": "Sr2CuO3", "space_group": "Immm", "property": "effective masses", "method": {"name": "r²SCAN without spin–orbit coupling or phonons, as the bare bands' conductivity masses, averaged over each edge's carriers at 300 K", "program": "The DFT code and BoltzTraP2 26.3.1", "known_error": "We have no test on magnets, whose masses depend strongly on the functional."}, "notes": ["A carrier's mass is the harmonic mean over directions.", "The distance to the next band is the least at one k-point, among the states within 0.1 eV of the edge.", "The masses are averaged over magnetic domains.", "The moments are held in their order, which a real crystal may have lost at 300 K. Another order, even of nearly the same energy, can halve or double a heavy mass.", "Values are capped at 50 mₑ. A heavier mass is only rough, and the interpolation's noise can make it far too light.", "The remaining notes are on the crystal's structure and ground state.", "r²SCAN can choose the wrong magnetic order, or give one to a crystal that really has none."], "caution": "Some of these results are doubtful; see the notes after them.", "structure": {"cell": {"a": 3.51, "b": 3.915, "c": 12.639}, "sites": [["Sr", "4i", 0, 0, 0.3528], ["Cu", "2a", 0, 0, 0], ["O", "2d", 0.5, 0, 0.5], ["O", "4i", 0, 0, 0.1544]], "relaxed_in": "r²SCAN", "starting_structure": "a measured one from the Crystallography Open Database"}, "values": {"electron_mass_mₑ": 1.8, "electron_masses_by_direction_mₑ": {"along b": 0.67, "along c": 5.8, "along a": "over 50"}, "electron_density_of_states_mass_mₑ": 5.8, "effective_density_of_conduction_states_at_300_K_per_cm3": 3.5e+20, "distance_to_the_next_conduction_band_of_its_spin_eV": 1.27, "hole_mass_mₑ": 0.78, "hole_masses_by_direction_mₑ": {"along b": 0.27, "along c": 9.9, "along a": "over 50"}, "hole_density_of_states_mass_mₑ": 4.6, "effective_density_of_valence_states_at_300_K_per_cm3": 2.5e+20, "distance_to_the_next_valence_band_of_its_spin_eV": 0.95}, "ground_state": {"method": "r²SCAN", "program": "dft", "energy_above_hull_meV_per_atom": 0, "magnetic_order": "antiferromagnetic"}, "notes_on_the_results": {"notes": ["Electrons: 0.67 mₑ along b, 5.84 along c and 59 along a, with a harmonic mean of 1.79. Their density-of-states mass, with all bands and valleys, is 5.83 mₑ. At the edge's own wavevector, the next band of its spin lies 1.93 eV higher. Among the states within 0.1 eV of the edge, that vertical distance falls to about 1.27 eV.", "Holes: 0.27 mₑ along b, 9.90 along c and 90 along a, with a harmonic mean of 0.78. Their density-of-states mass, with all bands and valleys, is 4.65 mₑ. At the edge's own wavevector, the next band of its spin lies 1.05 eV lower. Among the states within 0.1 eV of the edge, that vertical distance falls to about 0.95 eV.", "The gap of these bands, 1.14 eV, is well under HSE06's, 3.13, but HSE06 can overstate the gaps of such compounds, so either may be the nearer.", "The magnetic cell is twice as large as the crystal's primitive cell. That folds the bands, so the next band can be the same one, brought from another wavevector.", "The remaining notes are on the crystal's structure and ground state.", "Without a U, the gap in r²SCAN of a compound with moments on an open d shell can be several times too narrow."]}, "run_times": {"this_property": ["r²SCAN single point with band energies, 6 runs (12 atoms, 240 k-points, spin-polarised): from 18 s (bands at 1 k-point) to 68 s (bands at 320 k-points) on 16 vCPUs (AMD EPYC), summing to 3.2 min.", "BoltzTraP2, band interpolation and Boltzmann transport (12 atoms, 4 bands, 612 irreducible k-points): 10 s on 4 vCPUs (AMD EPYC).", "Together these used 53 vCPU-minutes."]}}